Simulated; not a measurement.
{"formula": "Mg3(TeO3)2Br2", "space_group": "C2/m", "property": "relaxed structure and formation energy", "method": {"name": "r²SCAN+rVV10", "program": "dft", "known_error": "On layered crystals in our tests, it missed measured formation enthalpies by 0.08 eV per atom and volumes by 1.9% on average. Its competing phases and elements may have used any of our builds. Put on one zero, their energies agreed within 0.13 meV per atom in nine of ten, but about one magnetic run in fifty ended in another state."}, "notes": ["The values with spin–orbit coupling rest on a further run, with no atom moved. All the others leave it out.", "The hull is built from a list of measured and predicted phases of these elements, in the same method. Most of those were relaxed by a learned potential and then loosely by DFT, which in a few left the potential's cell as it was.", "A label such as Mg1 counts that element's sites, in the structure's order.", "Our list of phases has no other structure of this formula, so none was compared.", "The gap in r²SCAN+rVV10 is typically 20 to 30% too narrow, by our tests."], "caution": "Some of these results are doubtful; see the notes after them.", "structure": {"cell": {"a": 9.495, "b": 6.49, "c": 8.055, "beta": 112.03}, "sites": [["Mg", "2a", 0, 0, 0], ["Mg", "4i", 0.4375, 0, 0.1456], ["Te", "4i", 0.1495, 0, 0.7336], ["Br", "4i", 0.2774, 0, 0.3559], ["O", "4i", 0.3562, 0, 0.8714], ["O", "8j", 0.0839, 0.1951, 0.862]], "relaxed_in": "r²SCAN+rVV10", "before_relaxation": {"source": "a calculated one, made by putting other elements into a structure from the Materials Project or the Crystallography Open Database and relaxing it with the learned potential PET-OMat", "space_group": "C2/m", "cell": {"a": 9.601, "b": 6.604, "c": 8.445, "beta": 105.85}, "sites": [["Mg", "2a", 0, 0, 0], ["Mg", "4i", 0.4202, 0, 0.1317], ["Te", "4i", 0.1724, 0, 0.7497], ["Br", "4i", 0.2508, 0, 0.3328], ["O", "4i", 0.3674, 0, 0.8779], ["O", "8j", 0.0944, 0.1939, 0.8695]]}}, "values": {"formation_energy_eV_per_atom": -1.908, "energy_above_hull_meV_per_atom": 10, "cohesive_energy_eV_per_atom": 4.26, "band_gap_eV": 3.71, "gap_is_direct": false, "least_direct_gap_eV": 3.74, "density_g_per_cm3": 4.21, "volume_Å3_per_atom": 17.7, "magnetic_order": "none", "formation_energy_with_spin_orbit_eV_per_atom": -1.899, "band_gap_with_spin_orbit_eV": 3.66, "least_direct_gap_with_spin_orbit_eV": 3.68, "dimensions_of_bonding": 2, "is_polar": false, "nearest_neighbours_Å": {"Te–O": 1.86, "Mg–O": 1.99, "Mg–Br": 2.67}, "neighbours": {"Mg1": "4 O at 2.03 Å and 2 Br at 3.08 Å [MgO₄Br₂ octahedron, uneven bonds, angles 77 to 103°]", "Mg2": "4 O (2 at 1.99, 1 at 2.01 and 1 at 2.05 Å) and 1 Br at 2.67 Å", "Te": "3 O (1 at 1.86 and 2 at 1.88 Å) [TeO₃ trigonal pyramid]", "Br": "2 Mg at 2.67 and 3.08 Å (84° apart)", "O1": "1 Te at 1.86 Å and 2 Mg at 2.01 and 2.05 Å", "O2": "1 Te at 1.88 Å and 2 Mg at 1.99 and 2.03 Å"}, "shortest_distances_of_other_pairs_Å": {"Mg–Te": 2.98, "Mg–Mg": 3.0}, "lowest_mixture_of_other_formulas": [{"formula": "Mg3TeO6", "space_group": "R-3", "share_of_atoms": 0.769, "formation_energy_eV_per_atom": -2.392, "structure_is_from": "the Materials Project"}, {"formula": "TeBr4", "space_group": "C2/c", "share_of_atoms": 0.165, "formation_energy_eV_per_atom": -0.4, "structure_is_from": "the Materials Project"}, {"formula": "Te2Br", "space_group": "Pnma", "share_of_atoms": 0.066, "formation_energy_eV_per_atom": -0.183, "structure_is_from": "the Materials Project"}], "energy_above_that_mixture_meV_per_atom": 10}, "notes_on_the_results": {"notes": ["DFT reaches this structure both by itself and after a learned potential has taken the relaxation's first steps. No distortion of lower symmetry was looked for, except any that an order of spins or orbitals brings, so the crystal may be unstable against one.", "In a separate calculation of its elastic constants at 0 K, a strain lowered the structure's energy, so it came out mechanically unstable. These values are for it undistorted.", "Through its 2 Br and 4 O, Mg1 shares edges with 2 Te, and corners with 6 Mg (Mg–O/Br–Mg 84 to 125°). Through its 1 Br and 4 O, Mg2 shares an edge with 1 Mg, and corners with 3 Mg (Mg–O/Br–Mg 84 to 125°) and 4 Te. Through its 3 O, Te shares an edge with 1 Mg, and corners with 4 Mg.", "The strongest bonds, judged by their lengths, form layers, and the shortest contact between those is Te–Br at 3.67 Å.", "The formation energy is relative to hcp Mg, trigonal Te, solid Br₂ and O₂ molecules.", "No moments survive from a start with parallel spins.", "The band gap is indirect, from a point near k = (0, 0.57, 0) to a point near k = (0, 0.36, 0). At their nearest, the two edges' k-points lie 0.21 Å⁻¹ apart. The least direct gap lies at a point near k = (0, 0.36, 0). Here k is in the reciprocal axes of the conventional cell."]}, "run_times": {"relaxation_and_ground_state": ["The learned potential PET-MAD, first guess at the structure, which DFT may not use (13 atoms): 12 s on 4 vCPUs (AMD EPYC).", "r²SCAN+rVV10 single point, 3 runs (13 atoms): from 9 s (30 k-points) to 27 s (48 k-points, spin-polarised) on 4 vCPUs (Intel Xeon), summing to 57 s.", "r²SCAN+rVV10 relaxation, 4 runs (13 atoms): from 4 s (30 k-points, 7 steps) to 13 s (48 k-points, 7 steps) on 16 vCPUs, summing to 34 s.", "r²SCAN+rVV10 single point with band energies (13 atoms, 48 k-points, bands at 108 k-points): 12 s on 16 vCPUs (Intel Xeon).", "r²SCAN+rVV10 single point with band energies, 2 runs (13 atoms, 48 k-points): 12 s (bands at 17 k-points) and 18 s (bands at 30 k-points) on 4 vCPUs (Intel Xeon).", "r²SCAN+rVV10+SOC single point with band energies (13 atoms, 30 k-points, bands at 12 k-points): 11 s on 16 vCPUs (Intel Xeon).", "Together these used 22 vCPU-minutes."]}}